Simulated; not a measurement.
{"formula": "Hg3S2I2", "space_group": "Imma", "property": "spin–orbit splittings at the band edges", "method": {"name": "r²SCAN with spin–orbit coupling", "program": "dft", "known_error": "In our tests on 11 semiconductors with no atom heavier than tellurium, r²SCAN's split-off energies were typically 5% under the measured ones (in Carrier and Wei, arXiv:cond-mat/0403409), while its gaps are usually too narrow, and its spin splittings have had only one test against measurement (Sakano et al., arXiv:1205.3005)."}, "notes": ["The bands, and so the gap, were made self-consistent with spin–orbit coupling, with no atom moved.", "The crystal has an inversion, which with time reversal keeps every level twofold, so no band's spins are split.", "Coordinates of k are in the reciprocal axes of the conventional cell.", "The remaining notes are on the crystal's structure and ground state.", "The gap in r²SCAN+rVV10 is typically 20 to 30% too narrow, by our tests.", "With spin–orbit coupling a gap in r²SCAN+rVV10 is usually too narrow, so it needn't be nearer the real one than the gap without."], "caution": "The crystal's structure or ground state is in some doubt; see the notes after the results.", "structure": {"cell": {"a": 9.8, "b": 18.814, "c": 9.498}, "sites": [["Hg", "8g", 0.25, 0.1024, 0.25], ["Hg", "8h", 0, 0.1133, 0.5389], ["Hg", "8i", 0.2348, 0.25, 0.9959], ["S", "16j", 0.2451, 0.1221, 0.5039], ["I", "4e", 0, 0.25, 0.2375], ["I", "4e", 0, 0.25, 0.7569], ["I", "8h", 0, -0.0005, 0.2334]], "relaxed_in": "r²SCAN+rVV10", "starting_structure": "a calculated one from the Materials Project"}, "values": {"r²SCAN_gap_without_the_coupling_eV": 1.88, "r²SCAN_gap_with_the_coupling_eV": 1.72, "valence_top_at": "zone-boundary point k = (0, 1, 0)", "conduction_bottom_at": "Γ", "valence_spin_splitting_meV": 0, "valence_spin_splitting_coefficient_α_eV_Å": 0, "conduction_spin_splitting_meV": 0, "conduction_spin_splitting_coefficient_α_eV_Å": 0}, "measured": ["Measured: band gap 2.25 eV (powder, 298 K, UV-vis diffuse reflectance).", "Measured: band gap 2.25 eV (indirect)."], "ground_state": {"method": "r²SCAN+rVV10", "program": "dft", "energy_above_hull_meV_per_atom": 0, "magnetic_order": "none"}, "notes_on_the_results": {"notes": ["Without the coupling, neither edge is a threefold level that lies clear of the other bands, so no split-off energy is given.", "The remaining notes are on the crystal's structure and ground state.", "The ground state's band edges weren't searched for again with spin–orbit coupling, so its gap with that may be too wide."]}, "run_times": {"this_property": ["r²SCAN single point (28 atoms, 16 k-points): 29 s on 4 vCPUs (Intel Xeon).", "r²SCAN single point (28 atoms, 48 k-points): 16 s on 16 vCPUs (AMD EPYC).", "r²SCAN single point with band energies, 2 runs (28 atoms, 16 k-points): 12 s (bands at 8 k-points) and 28 s (bands at 37 k-points) on 16 vCPUs (AMD EPYC).", "r²SCAN+SOC single point with band energies (28 atoms, 16 k-points, with a search for the band edges over many further k-points): 46 s on 16 vCPUs (AMD EPYC).", "Together these used 29 vCPU-minutes."]}}